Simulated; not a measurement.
{"formula": "AgSbOS", "space_group": "P2_1", "property": "orbital make-up of the electronic states", "method": {"name": "r²SCAN, with Löwdin's projections of the states", "program": "our DFT code", "known_error": "In our tests on 61 crystals, our DFT code and VASP agreed within 0.05 eV on a centre and 1 point on a share nine times in ten, but another choice of orbitals often changes a share by 10 to 60% of itself, and typically moves a centre by 0.1 eV, or by 0.3 for an early metal's d and 0.7 for a metal's p."}, "notes": ["Our DFT code projects the states on free atoms' orbitals, made orthogonal by Löwdin's method, and our own script averages over energy, so counts and shares are approximate.", "A shell's centre is the mean energy of the middle 80% of its filled states, over all its element's atoms, and its marks are the means around their 10% and 90% points. Its count includes its share of the bonds, so a formally empty shell has one too.", "What a shell has below the lowest energy that is counted, as in the 2s bands of N, O and F, is left out, so its count can be short.", "Energies are from the valence-band top, and states are counted down to −12 eV, or −17 for Sb 5s. A shell may have gaps between its marks, so its centre is a mean and needn't be a level. Weight in a distant band can pull a mark far out, and the centre too.", "The shares of the highest filled and the lowest empty state are means over any states that are degenerate with them. Those within 0.3 eV can differ, since a flatter band nearby can outweigh that state.", "These states are calculated without spin–orbit coupling, which would split Sb 5p.", "The remaining notes are on the crystal's structure and ground state.", "r²SCAN puts Cu's and Ag's filled d levels too high, so such a compound's gap is typically 0.6 to 1.1 eV too narrow, and can close."], "caution": "Some of these results are doubtful; see the notes after them.", "structure": {"cell": {"a": 5.421, "b": 5.346, "c": 12.207, "beta": 102.36}, "sites": [["Ag", "2a", 0.0095, 0.0693, 0.1691], ["Ag", "2a", 0.3005, 0, -0.0082], ["Sb", "2a", -0.0771, 0.5734, 0.5668], ["Sb", "2a", 0.4124, 0.111, 0.7134], ["O", "2a", 0.1897, -0.1684, 0.5623], ["O", "2a", 0.2198, 0.3116, 0.5789], ["S", "2a", 0.057, 0.0563, 0.8062], ["S", "2a", 0.4997, 0.0298, 0.1831]], "relaxed_in": "r²SCAN", "starting_structure": "a calculated one from the Open Quantum Materials Database"}, "values": {"filled_shells": {"Ag 4d": {"electrons_per_atom": 9.8, "centre_eV": -4.2, "lower_mark_eV": -5.4, "upper_mark_eV": -2.7}, "Sb 5s": {"electrons_per_atom": 1.6, "centre_eV": -8.26, "lower_mark_eV": -12.1, "upper_mark_eV": -2.2}, "Sb 5p": {"electrons_per_atom": 1.7, "centre_eV": -4.77, "lower_mark_eV": -7.1, "upper_mark_eV": -1.9}, "O 2p": {"electrons_per_atom": 5.0, "centre_eV": -5.01, "lower_mark_eV": -8.8, "upper_mark_eV": -2.8}, "S 3p": {"electrons_per_atom": 4.8, "centre_eV": -3.44, "lower_mark_eV": -6.1, "upper_mark_eV": -1.3}}, "shares_within_0.3_eV_of_the_valence_band_top_percent": {"S 3p": 65, "Ag 4d": 26, "Sb 5p": 3, "O 2p": 1, "the rest": 5}, "shares_within_0.3_eV_of_the_conduction_band_bottom_percent": {"Sb 5p": 31, "S 3p": 6, "Ag 4d": 4, "O 2p": 2, "Sb 5s": 2, "the rest": 55}, "shares_of_the_highest_filled_state_percent": {"S 3p": 66, "Ag 4d": 25, "Sb 5p": 3, "O 2p": 1, "the rest": 4}, "shares_of_the_lowest_empty_state_percent": {"Sb 5p": 27, "Ag 4d": 5, "Sb 5s": 3, "S 3p": 2, "O 2p": 2, "the rest": 62}}, "ground_state": {"method": "r²SCAN", "program": "our DFT code", "energy_above_hull_meV_per_atom": 93, "magnetic_order": "none"}, "notes_on_the_results": {"notes": ["The rest of the states lies in shells that aren't named, such as most elements' outer s, or in no orbital, as between the atoms. At the conduction-band bottom it is so large that the named shells are a poor description. Most metals' empty p shells aren't projected on, so their neighbours' counts and shares take in part of that weight.", "The remaining notes are on the crystal's structure and ground state.", "The crystal's relaxation moved far from the starting structure."]}, "run_times": {"this_property": ["Our DFT code, r²SCAN single point with density of states (16 atoms, 108 k-points, 605-point k-mesh for the density of states): 53 s on 16 vCPUs (AMD EPYC)."]}}